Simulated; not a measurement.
{"formula": "C13H9BF2N2S", "space_group": "Cc", "property": "relaxed structure and formation energy", "method": {"name": "r²SCAN+rVV10", "program": "dft", "known_error": "On molecular and organic crystals with hydrogen in our tests, none with a Hubbard U, it put 14 formation energies 0.1 eV per atom below their measured enthalpies, and made volumes 5% too small, on average. Its competing phases and elements may have used any of our builds. Put on one zero, their energies agreed within 0.13 meV per atom in nine of ten, but about one magnetic run in fifty ended in another state."}, "notes": ["The hull is built from a list of measured and predicted phases of these elements, in the same method. Most of those were relaxed by a learned potential and then loosely by DFT, which in a few left the potential's cell as it was.", "The formation energy leaves out zero-point energy, which matters with so much hydrogen.", "The cohesive energy is relative to free atoms, and not to free molecules.", "An organic compound can lie far above the hull and still keep, since its bonds change only over high barriers.", "The groups are judged by their atoms' distances, and leave out bonds to metals.", "A label such as C1 counts that element's sites, in the structure's order.", "Our list of phases has no other structure of this formula, so none was compared."], "caution": "Some of these results are doubtful; see the notes after them.", "structure": {"cell": {"a": 16.335, "b": 10.049, "c": 7.445, "beta": 110.05}, "sites": [["C", "4a", 0, 0.0235, 0], ["C", "4a", 0.0471, 0.1331, 0.0813], ["C", "4a", 0.13, 0.432, 0.5326], ["C", "4a", 0.1443, 0.4313, 0.0237], ["C", "4a", 0.2274, 0.4057, 0.1511], ["C", "4a", 0.2622, 0.4719, 0.7374], ["C", "4a", 0.3309, 0.0931, 0.9548], ["C", "4a", 0.3433, 0.4393, 0.8741], ["C", "4a", 0.361, 0.3065, 0.9354], ["C", "4a", 0.3891, 0.333, 0.5062], ["C", "4a", 0.4117, 0.117, 0.0972], ["C", "4a", 0.4084, 0.4585, 0.456], ["C", "4a", 0.4308, 0.2509, 0.0861], ["H", "4a", 0.0294, 0.0656, 0.4681], ["H", "4a", 0.0737, 0.3732, 0.4549], ["H", "4a", 0.1167, 0.1469, 0.1273], ["H", "4a", 0.1004, 0.361, 0.9296], ["H", "4a", 0.2608, 0.3113, 0.1765], ["H", "4a", 0.2928, 0.0028, 0.9215], ["H", "4a", 0.3263, 0.2931, 0.4958], ["H", "4a", 0.4501, 0.0447, 0.1982], ["H", "4a", 0.487, 0.3042, 0.1774], ["B", "4a", 0.2122, 0.2232, 0.6964], ["N", "4a", 0.2002, 0.3742, 0.6595], ["N", "4a", 0.3008, 0.2062, 0.858], ["S", "4a", 0.4806, 0.2413, 0.6065], ["F", "4a", 0.1455, 0.1712, 0.7512], ["F", "4a", 0.2128, 0.1591, 0.5294]], "relaxed_in": "r²SCAN+rVV10", "before_relaxation": {"source": "a measured one from the Crystallography Open Database", "space_group": "Cc", "cell": {"a": 16.743, "b": 10.174, "c": 7.751, "beta": 111.64}, "sites": [["C", "4a", 0, 0.0214, 0], ["C", "4a", 0.0509, 0.1327, 0.0854], ["C", "4a", 0.1361, 0.4309, 0.5356], ["C", "4a", 0.1499, 0.434, 0.0264], ["C", "4a", 0.2315, 0.4097, 0.1525], ["C", "4a", 0.2661, 0.4695, 0.7394], ["C", "4a", 0.3326, 0.0971, 0.9591], ["C", "4a", 0.3452, 0.4374, 0.8772], ["C", "4a", 0.3628, 0.3061, 0.9395], ["C", "4a", 0.3931, 0.3386, 0.5115], ["C", "4a", 0.4111, 0.1211, 0.098], ["C", "4a", 0.4107, 0.4614, 0.4599], ["C", "4a", 0.4312, 0.2519, 0.0891], ["H", "4a", 0.0234, 0.0563, 0.4726], ["H", "4a", 0.0854, 0.387, 0.463], ["H", "4a", 0.1109, 0.1397, 0.1222], ["H", "4a", 0.1113, 0.3723, 0.9495], ["H", "4a", 0.2593, 0.3277, 0.1767], ["H", "4a", 0.3046, 0.0153, 0.9355], ["H", "4a", 0.3375, 0.309, 0.4939], ["H", "4a", 0.4449, 0.0591, 0.1839], ["H", "4a", 0.4807, 0.2959, 0.1673], ["B", "4a", 0.2155, 0.2234, 0.6979], ["N", "4a", 0.2044, 0.3725, 0.6613], ["N", "4a", 0.3022, 0.2072, 0.8626], ["S", "4a", 0.4823, 0.2473, 0.6094], ["F", "4a", 0.1501, 0.1741, 0.7455], ["F", "4a", 0.2192, 0.1609, 0.542]]}}, "values": {"formation_energy_eV_per_atom": -0.282, "energy_above_hull_meV_per_atom": 220, "cohesive_energy_eV_per_atom": 5.35, "band_gap_eV": 1.83, "gap_is_direct": true, "least_direct_gap_eV": 1.83, "density_g_per_cm3": 1.59, "volume_Å3_per_atom": 10.25, "magnetic_order": "none", "covalent_groups_of_non_metals_per_formula_unit": {"C13H9BF2N2S": 1}, "dimensions_of_bonding": 0, "is_polar": true, "nearest_neighbours_Å": {"C–H": 1.08, "C–N": 1.34, "C–C": 1.36, "B–F": 1.39, "C–S": 1.69}, "neighbours": {"C1, C4, C5, C11 and C13": "1 H at 1.08 Å and 2 C at 1.36 to 1.43 Å (C–C–C 107 to 113°)", "C2 and C10": "1 H at 1.08 Å, 1 C at 1.36 to 1.38 Å and 1 S at 1.69 to 1.72 Å (C–C–S 111 to 112°)", "C3 and C7": "1 H at 1.08 Å, 1 N at 1.34 to 1.35 Å and 1 C at 1.40 Å (N–C–C 110°)", "C6 and C9": "1 N at 1.39 Å and 2 C at 1.41 Å", "C8 and C12": "3 C at 1.38 to 1.45 Å", "H1, H2, H3, H4, H5, H6, H7, H8 and H9": "1 C at 1.08 Å", "B": "2 F at 1.39 and 1.40 Å and 2 N at 1.54 Å", "N1 and N2": "2 C at 1.34 to 1.39 Å (108° apart) and 1 B at 1.54 Å", "S": "2 C at 1.69 and 1.72 Å (93° apart)", "F1 and F2": "1 B at 1.39 to 1.40 Å"}, "lowest_mixture_of_other_formulas": [{"formula": "C", "share_of_atoms": 0.438}, {"formula": "BNH3F3", "space_group": "Pbca", "share_of_atoms": 0.191, "formation_energy_eV_per_atom": -1.88, "structure_is_from": "the Materials Project"}, {"formula": "(NH4)2S", "space_group": "Fm-3m", "share_of_atoms": 0.147, "formation_energy_eV_per_atom": -0.377, "structure_is_from": "OQMD"}, {"formula": "CH4", "space_group": "I-43m", "share_of_atoms": 0.134, "formation_energy_eV_per_atom": -0.258, "structure_is_from": "the Materials Project"}, {"formula": "(NH4)2S5", "space_group": "P2_1/c", "share_of_atoms": 0.067, "formation_energy_eV_per_atom": -0.3, "structure_is_from": "the Materials Project"}, {"formula": "BN", "space_group": "P6_3/mmc", "share_of_atoms": 0.024, "formation_energy_eV_per_atom": -1.409, "structure_is_from": "the Materials Project"}], "energy_above_that_mixture_meV_per_atom": 220}, "measured": ["Measured at 243 K: a = 16.743 Å, b = 10.174 Å, c = 7.751 Å and β = 111.64° (Inorganic Chemistry, 2008; COD 4306531). The relaxed volume is 6.5% smaller. In the measured cell, the relaxed fractional coordinates put every atom but H within 0.09 Å of its measured place, and every H within 0.23 Å. A measured place of H is often rough, above all where it was found with X-rays, which hardly see H and put it too near the atom that it is bonded to."], "notes_on_the_results": {"notes": ["DFT reaches this structure both by itself and after a learned potential has taken the relaxation's first steps. No distortion of lower symmetry was looked for, except any that an order of spins or orbitals brings, so the crystal may be unstable against one.", "Its volume ends 6% smaller than in the measured structure from which it began. The calculation leaves out thermal and zero-point expansion.", "The strongest bonds, judged by their lengths, form separate C₁₃H₉BN₂SF₂ groups, and the shortest contact between those is H–F at 2.37 Å. Between atoms other than H it is C–F at 3.15 Å.", "The formation energy is relative to graphite, H₂ molecules, α-rhombohedral B, N₂ molecules, orthorhombic S₈ and F₂ molecules.", "No moments survive from a start with parallel spins.", "The band gap is direct, at a point near k = (0, 0.57, 0). The valence bands are as high at the zone-boundary point k = (0.5, 0.5, 0), to within 0.01 eV. Here k is in the reciprocal axes of the conventional cell.", "In our tests on crystals of molecules, so narrow a gap in r²SCAN+rVV10 was typically 25 to 40% narrower than HSE06's, which may itself be too narrow."]}, "run_times": {"relaxation_and_ground_state": ["The learned potential PET-MAD, first guess at the structure, which DFT may not use (56 atoms): 44 s on 4 vCPUs (AMD EPYC).", "r²SCAN+rVV10 single point, 2 runs (56 atoms, 24 k-points, spin-polarised): 19 to 20 s each on 16 vCPUs.", "r²SCAN+rVV10 relaxation, 5 runs (56 atoms): from 13 s (24 k-points, 2 steps) to 45 s (24 k-points, 13 steps) on 16 vCPUs, summing to 1.9 min.", "r²SCAN+rVV10 single point with band energies, 2 runs (56 atoms, 24 k-points): 16 s (bands at 20 k-points) and 35 s (bands at 69 k-points) on 16 vCPUs (AMD EPYC).", "Together these used 58 vCPU-minutes."]}}